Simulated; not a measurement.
{"formula": "C5H7Cl3O", "space_group": "P2_1/c", "property": "effective masses", "method": {"name": "r²SCAN+rVV10 without spin–orbit coupling or phonons, as the bare bands' conductivity masses, averaged over each edge's carriers at 300 K", "program": "The DFT code and BoltzTraP2 26.3.1"}, "notes": ["A carrier's mass is the harmonic mean over directions.", "The distance to the next band is the least at one k-point, among the states within 0.1 eV of the edge.", "A density-of-states mass gives the effective density of states at 300 K, and can lie under the conductivity mass where a band isn't parabolic.", "Values are capped at 50 mₑ. A heavier mass is only rough, and the interpolation's noise can make it far too light.", "The remaining notes are on the crystal's structure and ground state.", "In a crystal of molecules, the gap in r²SCAN+rVV10 was typically 35 to 45% narrower than by G₀W₀ in our tests."], "values": {"electron_mass_mₑ": 4.4, "electron_masses_by_direction_mₑ": {"along a": 1.9, "along b": 12, "normal to the ab plane": 12}, "electron_density_of_states_mass_mₑ": 5.5, "effective_density_of_conduction_states_at_300_K_per_cm3": 3.2e+20, "conduction_bottom_at": "Γ", "distance_to_the_next_conduction_band_eV": 0.0, "hole_mass_mₑ": "over 50", "hole_masses_by_direction_mₑ": {"normal to the bc plane": "over 50", "along b": "over 50", "along c": "over 50"}, "hole_density_of_states_mass_mₑ": 25, "effective_density_of_valence_states_at_300_K_per_cm3": 3.2e+21, "valence_top_at": "Γ", "distance_to_the_next_valence_band_eV": 0.0}, "structure": {"cell": {"a": 6.49, "b": 7.942, "c": 15.079, "beta": 103.04}, "sites": [["C", "4e", 0.0032, 0.0069, 0.1533], ["C", "4e", 0.1165, 0.1628, 0.8495], ["C", "4e", 0.1551, 0.5552, 0.4331], ["C", "4e", 0.297, 0.0944, 0.9268], ["C", "4e", 0.3964, 0.5515, 0.1209], ["H", "4e", -0.0136, 0.0871, 0.2102], ["H", "4e", 0.0326, 0.2667, 0.8724], ["H", "4e", 0.1637, 0.1968, 0.787], ["H", "4e", 0.1691, 0.0053, 0.1495], ["H", "4e", 0.3463, 0.1692, 0.9887], ["H", "4e", 0.365, 0.6488, 0.069], ["H", "4e", 0.4381, 0.0562, 0.9034], ["O", "4e", 0.1587, 0.6646, 0.4892], ["Cl", "4e", 0.1835, 0.0925, 0.5977], ["Cl", "4e", 0.3636, 0.5507, 0.8846], ["Cl", "4e", 0.4178, 0.652, 0.2278]], "relaxed_in": "r²SCAN+rVV10", "starting_structure": "a measured one from the Crystallography Open Database"}, "ground_state": {"method": "r²SCAN+rVV10", "program": "dft", "energy_above_hull_meV_per_atom": 261, "magnetic_order": "none"}, "notes_on_the_results": {"notes": ["Holes, whose edge lies at Γ: 130 mₑ normal to the bc plane, 140 along b and 1100 along c, with a harmonic mean of 190. Their density-of-states mass, with all bands and valleys, is 25.3 mₑ. At the edge's own wavevector, the next band lies 0.01 eV lower. Among the states within 0.1 eV of the edge, that vertical distance falls to zero.", "The remaining notes are on the crystal's structure and ground state.", "Its volume ends 9% smaller than in the measured structure from which it began. The calculation leaves out thermal and zero-point expansion."], "on_the_method": {"known_error": "We have no test on crystals of molecules or on bands as narrow as its electrons' and holes', whose masses depend strongly on the functional, and whose real carriers often hop as small polarons."}}, "run_times": {"this_property": ["r²SCAN+rVV10 single point with band energies, 5 runs (64 atoms, 18 k-points): from 25 s (bands at 26 k-points) to 2.0 min (bands at 320 k-points) on 16 vCPUs, summing to 4.9 min.", "BoltzTraP2, band interpolation and Boltzmann transport (64 atoms, 10 bands, 333 irreducible k-points): 5 s on 4 vCPUs (AMD EPYC).", "Together these used 79 vCPU-minutes."]}}